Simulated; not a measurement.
{"formula": "Sr9Sb3N2", "space_group": "P-3m1", "property": "electric field gradients and quadrupole couplings", "method": {"name": "r²SCAN+rVV10", "program": "dft", "known_error": "In our tests on 74 crystals, 83 quadrupole couplings of various elements lay typically 10% from the measured ones, and within 25% four times in five, though small ones can be far off."}, "notes": ["The gradients are for atoms at rest. Vzz is the tensor's principal value of largest size. A coupling is the size of eQVzz/h, for the isotope's tabulated quadrupole moment Q (Stone, IAEA, INDC(NDS)-0833, 2021). A site's number counts its element's sites in the structure's order.", "Spin–orbit coupling is left out, which can move the gradients at and beside Sb. In our tests it moved some heavy elements' by next to nothing, and Bi's in Bi₂Se₃ by over half."], "caution": "Some of these results are doubtful; see the notes after them.", "values": {"sites": {"Sr1": {"Vzz_1e21_V_per_m2": -17.6, "asymmetry": 0.01, "isotope": "87Sr", "quadrupole_coupling_size_MHz": 130, "highest_NQR_line_MHz": 21.6}, "Sr2": {"Vzz_1e21_V_per_m2": -13.1, "asymmetry": 0.0, "isotope": "87Sr", "quadrupole_coupling_size_MHz": 96.9, "highest_NQR_line_MHz": 16.2}, "Sb1": {"Vzz_1e21_V_per_m2": 0.84, "asymmetry": 0.0, "Vzz_axis": "along c", "isotope": "121Sb", "quadrupole_coupling_size_MHz": 11.0, "highest_NQR_line_MHz": 3.3}, "Sb2": {"Vzz_1e21_V_per_m2": -0.42, "asymmetry": 0.0, "Vzz_axis": "along c", "isotope": "121Sb", "quadrupole_coupling_size_MHz": 5.53, "highest_NQR_line_MHz": 1.66}, "N": {"Vzz_1e21_V_per_m2": 0.1, "asymmetry": 0.0, "isotope": "14N", "quadrupole_coupling_size_MHz": 0.048, "highest_NQR_line_MHz": 0.036}}}, "structure": {"cell": {"a": 7.369, "c": 9.023}, "sites": [["Sr", "3e", 0.5, 0, 0], ["Sr", "6i", 0.1722, 0.8278, 0.3254], ["Sb", "1a", 0, 0, 0], ["Sb", "2d", "1/3", "2/3", 0.6662], ["N", "2d", "1/3", "2/3", 0.1688]], "relaxed_in": "r²SCAN+rVV10", "starting_structure": "a calculated one from the Alexandria database"}, "ground_state": {"method": "r²SCAN+rVV10", "program": "dft", "energy_above_hull_meV_per_atom": 56, "magnetic_order": "none"}, "notes_on_the_results": {"notes": ["At Sb2, a coarser mesh of k-points changes the gradient by 12%.", "By Löwdin's projections, Sb1's p orbital along the axis of Vzz holds 1.30 electrons, and the two across it 1.30 each on average; Sb2's p orbital along the axis of Vzz holds 1.30 electrons, and the two across it 1.30 each on average. These counts move charge from anions to cations, so they compare only between sites with like neighbours, and to about 0.03 electron. In our tests an imbalance of under 0.2 electron followed the gradient poorly.", "At Sr1, Sr2 and N, a coarser mesh of k-points may change the gradient by up to a quarter, or by 0.04 × 10²¹ V/m² where it is small."]}, "run_times": {"this_property": ["r²SCAN+rVV10 single point with electric field gradients, 2 runs (14 atoms): 14 s (288 k-points) and 18 s (525 k-points) on 16 vCPUs (AMD EPYC).", "r²SCAN+rVV10 single point (14 atoms, 288 k-points): 11 s on 16 vCPUs (AMD EPYC).", "Together these used 11 vCPU-minutes."]}}